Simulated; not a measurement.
{"formula": "Ni6Cu2N", "space_group": "Fm-3m", "property": "orbital make-up of the electronic states", "method": {"name": "r²SCAN, with Löwdin's projections of the states", "program": "our DFT code", "known_error": "In our tests on 61 crystals, our DFT code and VASP agreed within 0.05 eV on a centre and 1 point on a share nine times in ten, but another choice of orbitals often changes a share by 10 to 60% of itself, and typically moves a centre by 0.1 eV, or by 0.3 for an early metal's d and 0.7 for a metal's p."}, "notes": ["Our DFT code projects the states on free atoms' orbitals, made orthogonal by Löwdin's method, and our own script averages over energy, so counts and shares are approximate.", "A shell's centre is the mean energy of the middle 80% of its filled states, over all its element's atoms, and its marks are the means around their 10% and 90% points. Its count includes its share of the bonds, so a formally empty shell has one too.", "What a shell has below the lowest energy that is counted, as in the 2s bands of N, O and F, is left out, so its count can be short.", "Energies are from the Fermi level, and states are counted down to −12 eV. A shell may have gaps between its marks, so its centre is a mean and needn't be a level. Weight in a distant band can pull a mark far out, and the centre too.", "Densities of states are of both spins, and are converged to about 5%, except beside narrow peaks and in dips. Those at the Fermi level are averaged over about 0.1 eV, so beside a steep edge they take in its tail.", "The rest of the states lies in shells that aren't named, such as most elements' outer s, or in no orbital, as between the atoms. Most metals' empty p shells aren't projected on, so their neighbours' counts and shares take in part of that weight."], "values": {"filled_shells": {"Ni 3d": {"electrons_per_atom": 8.8, "centre_eV": -1.87, "lower_mark_eV": -4.0, "upper_mark_eV": -0.4}, "Cu 3d": {"electrons_per_atom": 9.8, "centre_eV": -2.48, "lower_mark_eV": -3.8, "upper_mark_eV": -0.8}, "N 2p": {"electrons_per_atom": 4.2, "centre_eV": -7.48, "lower_mark_eV": -8.4, "upper_mark_eV": -3.6}}, "states_at_the_fermi_level_per_eV_per_atom": 0.68, "mean_states_per_eV_per_atom_in_ranges_from_the_fermi_level": {"−1.5 to 0 eV": 2.05, "−0.3 to 0 eV": 0.86, "0 to 0.3 eV": 0.45, "0 to 1.5 eV": 0.41}, "shares_at_the_fermi_level_percent": {"Ni 3d": 72, "Cu 3d": 11, "N 2p": 4, "the rest": 12}, "states_at_the_fermi_level_per_eV_per_atom_of_its_element": {"Ni 3d": 0.74, "Cu 3d": 0.34, "N 2p": 0.27}}, "structure": {"cell": {"a": 7.17}, "sites": [["Ni", "24e", 0.2569, 0, 0], ["Cu", "8c", 0.25, 0.25, 0.25], ["N", "4a", 0, 0, 0]], "relaxed_in": "r²SCAN", "starting_structure": "a calculated one from the Alexandria database"}, "ground_state": {"method": "r²SCAN", "program": "our DFT code", "energy_above_hull_meV_per_atom": 18, "magnetic_order": "none"}, "notes_on_the_results": {"notes": ["Within 1.5 eV of the Fermi level the density of states, per eV and atom and averaged over about 0.1 eV, is highest (3.41) at −0.45 eV. It stays above half of that from −2.48 to −0.28 eV, which reaches beyond those 1.5 eV. Within 1.5 eV of the Fermi level it is lowest (0.21) at +0.75 eV."]}, "run_times": {"this_property": ["Our DFT code, r²SCAN single point with density of states (9 atoms, 9×9×9 k-mesh, 16×16×16 k-mesh for the density of states): 25 s on 4 vCPUs (AMD EPYC)."]}}